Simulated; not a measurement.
{"formula": "MgRuGa2", "space_group": "P2_1/c", "property": "optical response and colour of a metal", "method": {"name": "r²SCAN", "program": "dft", "known_error": "In our tests on 21 metals, its reflectance near 633 nm missed the measured one by 4 percentage points in the median, but by 19 to 28 in copper, TiN and AuAl₂, and in an earlier test by 38 in VN."}, "notes": ["The spectrum is that of independent particles, without local fields or spin–orbit coupling. The free electrons' damping isn't calculated, but taken as 0.1 eV. The transitions between bands are smeared by 0.1 eV, and their lifetimes, which would smooth peaks and dips, are left out.", "A reflectance is a flat surface's at normal incidence, and the colour is that of its mirror reflection in daylight. They and ε are means over polarisations. The film is free-standing and has that mean ε, and the sunlight is AM1.5G. The sphere is far smaller than the wavelength, and a value for a range is a mean over photon energy.", "The lowest plasmon is taken as the first energy at which ε₁ rises through zero with an ε₂ under 2, or under 5 if that zero is sharp. The strongest peak of energy loss can lie far higher. Over 8 eV ε₁ often grazes zero, so the plasmon can be many eV wide, and another zero could have counted. Its energy hasn't been tested against measurement."], "structure": {"cell": {"a": 5.272, "b": 7.419, "c": 8.318, "beta": 125.97}, "sites": [["Mg", "4e", 0.1859, 0.0463, 0.3004], ["Ru", "4e", 0.3017, 0.1037, 0.6948], ["Ga", "4e", 0.2115, 0.7201, 0.0823], ["Ga", "4e", 0.3894, 0.1409, 0.0274]], "relaxed_in": "r²SCAN", "starting_structure": "a guess, made by putting other elements into another crystal's structure, and relaxing or resizing it with learned potentials"}, "values": {"unscreened_plasma_energy_of_free_electrons_eV": 2.0, "least_unscreened_plasma_energy_over_polarisations_eV": 1.5, "polarisation_of_plasmon_and_onset": "in the direction in which the crystal conducts best", "lowest_plasmon_eV": 16.22, "interband_onset_eV": null, "reflectance_percent": {"450 nm": 42, "550 nm": 45, "633 nm": 49, "650 nm": 49}, "permittivity_at_633_nm": {"ε1": 5.2, "ε2": 19}, "interband_ε2": {"0.5 eV": 71, "0.75 eV": 35, "1 eV": 26, "1.25 eV": 16, "1.5 eV": 16, "2 eV": 19, "3 eV": 14, "5 eV": 12}, "colour_CIELAB": {"L*": 73, "a*": 3, "b*": 4, "C*": 5}, "sunlight_absorbed_by_an_opaque_piece_percent": 51, "daylight_through_a_10_nm_film_percent": 29, "width_of_hyperbolic_range_eV": 0.0, "absorption_of_a_small_sphere_in_water_um2_per_um3": {"400 to 700 nm": 13, "700 to 1350 nm": 5.7}, "mean_interband_ε2_from_800_to_2500_nm": 29}, "ground_state": {"method": "r²SCAN", "program": "dft", "energy_above_hull_meV_per_atom": 0, "magnetic_order": "none"}, "notes_on_the_results": {"notes": ["The free electrons' plasma energy is 2.00 eV (2.5 nearly perpendicular to the ab plane, 1.9 along b and 1.5 at 4° from a). The plasmon is given for light polarised in the direction in which the crystal conducts best. That polarisation's ε₁ first rises through zero at 0.20 eV, but with an ε₂ of 165 that is too damped to count as a plasmon. The lowest zero that is sharp, or has little loss, is the plasmon at 16.22 eV.", "For light polarised in the direction in which the crystal conducts best, the ε₂ of the transitions between bands is already over 1 at 0.3 eV, the lowest energy that is looked at, so no onset is given. A clear window, in which it stays under 1 just above the plasmon, is looked for only where the plasmon lies under 5 eV.", "At 633 nm, depending on the polarisation, the reflectance runs from 47 to 51%, a contrast of 4 points.", "The absorption of a small sphere of it in water has no strong, clear peak between 0.5 and 5 eV, but rises to 44 μm² per μm³ by 5 eV. The sphere's plasmon needs ε₁ near −3.5 and a small ε₂.", "From 0.35 eV to 1.27 eV, ε₁ is negative for one polarisation and positive for another, and that is the widest of several such stretches. But to count as hyperbolic it has to be larger in size than ε₂ in both, and no such range is 0.05 eV wide. Within that stretch it comes nearest at 1.12 eV, where ε is −9.8 + 21i nearly perpendicular to the ab plane and 7.0 + 13i at 3° from a."]}, "run_times": {"this_property": ["r²SCAN single point with independent-particle optics (16 atoms, 224 k-points, 204 bands, k·p interpolation between the k-points): 76 s on 16 vCPUs (AMD EPYC)."]}}